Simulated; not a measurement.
{"material": "TaPd3", "structure_type": "space group I4/mmm", "space_group": "I4/mmm (139)", "method": "Plane-wave PAW DFT, on a perfect, fully ordered crystal. r²SCAN, PBEsol and RPBE each relaxed it at 0 K within its space group, and searched its primitive cell for a lower electronic or magnetic state. Each keeps its own lattice. The main method is r²SCAN, whose lattice and moments any further method takes, with no such search. Spin–orbit coupling is left out unless it's named. Each film or square line is a flawless single crystal at 295 K, with the bulk's bands, and with walls that are assumed to scatter every electron diffusely. Grain boundaries, liners, surface states and confinement are left out, so the narrowest widths only show that model's limit. It's solved in the relaxation-time approximation, in which each state takes the transport time of the nearest patch of the Fermi surface in the bulk's full Boltzmann solution for scattering by phonons. A mean is over 192 evenly spread orientations, as for long grains in series.", "lab_check": "This model passed its lab check on elemental metals' films. With diffuse faces the main method differed from 16 measured rises in resistivity of thin single-crystal films, of 6 elemental metals and nearly all from one laboratory, by 39% on average (12 too low), where our limit for passing is 50%, and gave about half of the one magnet's. It differed from 12 less certain values by a factor of 1.5 on average. An earlier study of this model missed a stricter limit on more films. Lines are unchecked. No compound has a firm check.", "conventional_cell_by_method": {"r²SCAN": {"a_A": 3.8958, "c_A": 8.0083}, "PBEsol": {"a_A": 3.8757, "c_A": 7.9563}, "RPBE": {"a_A": 3.9539, "c_A": 8.1225}}, "primitive_cell_in_r²SCAN": {"vectors_A": [[-1.9479, 1.9479, 4.0042], [1.9479, -1.9479, 4.0042], [1.9479, 1.9479, -4.0042]], "fractional_sites": [["Ta", 0.0, 0.0, 0.0], ["Pd", 0.5, 0.5, 0.0], ["Pd", 0.75, 0.25, 0.5], ["Pd", 0.25, 0.75, 0.5]]}, "largest_difference_from_a_fuller_solution_on_the_Cartesian_axes_at_5_to_20_nm_percent": {"r²SCAN": 2.1, "PBEsol": 2.3, "RPBE": 2.4, "r²SCAN with spin–orbit coupling": 2.3}, "widths_nm": [2, 3, 4, 5, 7, 10, 15, 20, 30, 50], "mean_resistivity_uohm_cm": {"r²SCAN": {"bulk": 9.95, "film": [42.0, 32.5, 27.5, 24.3, 20.5, 17.5, 15.0, 13.7, 12.4, 11.3], "line": [85.3, 60.6, 48.1, 40.5, 31.8, 25.2, 20.0, 17.4, 14.8, 12.7]}, "PBEsol": {"bulk": 9.63, "film": [41.1, 31.8, 26.9, 23.8, 20.0, 17.0, 14.6, 13.3, 12.0, 11.0], "line": [84.0, 59.6, 47.2, 39.8, 31.2, 24.7, 19.5, 16.9, 14.4, 12.4]}, "RPBE": {"bulk": 11.1, "film": [44.5, 34.6, 29.3, 26.0, 22.0, 18.9, 16.3, 14.9, 13.6, 12.5], "line": [88.9, 63.4, 50.4, 42.6, 33.6, 26.8, 21.4, 18.7, 16.0, 13.9]}, "r²SCAN with spin–orbit coupling": {"bulk": 10.5, "film": [43.6, 33.8, 28.6, 25.4, 21.4, 18.3, 15.7, 14.4, 13.0, 12.0], "line": [87.9, 62.5, 49.7, 41.9, 33.0, 26.2, 20.8, 18.1, 15.5, 13.4]}}, "least_and_most_of_the_orientations_tried_in_r²SCAN_uohm_cm": {"film": {"5 nm": [16.9, 31.2], "10 nm": [13.4, 22.2], "20 nm": [11.3, 17.1]}, "line": {"5 nm": [27.8, 54.9], "10 nm": [19.1, 33.4], "20 nm": [14.2, 22.4]}}, "by_top_face_in_r²SCAN_uohm_cm": {"(001), with the current along [100]": {"film": {"5 nm": 20.2, "10 nm": 15.1, "20 nm": 12.1}, "line": {"5 nm": 27.8, "10 nm": 19.1, "20 nm": 14.2}}, "(001), with the current at right angles to [100]": {"film": {"5 nm": 20.2, "10 nm": 15.1, "20 nm": 12.1}, "line": {"5 nm": 27.9, "10 nm": 19.1, "20 nm": 14.2}}, "(100), with the current along [010]": {"film": {"5 nm": 16.9, "10 nm": 13.4, "20 nm": 11.3}, "line": {"5 nm": 27.8, "10 nm": 19.1, "20 nm": 14.2}}, "(100), with the current at right angles to [010]": {"film": {"5 nm": 31.2, "10 nm": 22.2, "20 nm": 17.1}, "line": {"5 nm": 54.9, "10 nm": 33.4, "20 nm": 22.4}}, "(110), with the current along [1-11]": {"film": {"5 nm": 29.7, "10 nm": 20.8, "20 nm": 15.9}, "line": {"5 nm": 44.4, "10 nm": 27.8, "20 nm": 19.3}}, "(110), with the current at right angles to [1-11]": {"film": {"5 nm": 27.5, "10 nm": 19.1, "20 nm": 14.5}, "line": {"5 nm": 40.3, "10 nm": 25.0, "20 nm": 17.2}}, "(101), with the current along [010]": {"film": {"5 nm": 17.6, "10 nm": 13.7, "20 nm": 11.4}, "line": {"5 nm": 28.0, "10 nm": 19.2, "20 nm": 14.2}}, "(101), with the current at right angles to [010]": {"film": {"5 nm": 26.7, "10 nm": 19.6, "20 nm": 15.5}, "line": {"5 nm": 48.8, "10 nm": 30.0, "20 nm": 20.4}}, "(111), with the current along [1-10]": {"film": {"5 nm": 25.0, "10 nm": 17.4, "20 nm": 13.1}, "line": {"5 nm": 40.9, "10 nm": 24.7, "20 nm": 16.5}}, "(111), with the current at right angles to [1-10]": {"film": {"5 nm": 29.4, "10 nm": 21.0, "20 nm": 16.3}, "line": {"5 nm": 51.4, "10 nm": 31.5, "20 nm": 21.3}}}, "mean_resistivity_of_a_10_nm_line": {"range_across_methods_as_percent_of_their_mean": 8.2, "over_copper's_in_the_same_functional": {"r²SCAN": 3.1, "PBEsol": 3.07, "RPBE": 3.09, "r²SCAN with spin–orbit coupling": 3.22}}, "mean_resistivity_of_a_5_nm_line": {"range_across_methods_as_percent_of_their_mean": 6.9, "over_copper's_in_the_same_functional": {"r²SCAN": 2.79, "PBEsol": 2.77, "RPBE": 2.76, "r²SCAN with spin–orbit coupling": 2.89}}, "run_times": ["r²SCAN relaxation of the crystal, with a search for lower electronic states, in the DFT code (4 atoms): 297 s on 32 vCPUs (Intel Xeon).", "PBEsol relaxation of the crystal, with a search for lower electronic states, in the DFT code (4 atoms): 223 s on 32 vCPUs (AMD EPYC 9755).", "RPBE relaxation of the crystal, with a search for lower electronic states, in the DFT code (4 atoms): 251 s on 32 vCPUs (AMD EPYC).", "r²SCAN phonons and phonon-limited resistivity, in the DFT code (4 atoms): 2,197 s on 32 vCPUs (AMD EPYC 9755).", "PBEsol phonons and phonon-limited resistivity, in the DFT code (4 atoms): 1,325 s on 32 vCPUs (AMD EPYC 9755).", "RPBE phonons and phonon-limited resistivity, in the DFT code (4 atoms): 1,225 s on 32 vCPUs (Intel Xeon).", "r²SCAN with spin–orbit coupling phonons and phonon-limited resistivity, in the DFT code (4 atoms): 13,148 s on 32 vCPUs (AMD EPYC)."]}